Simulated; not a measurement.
{"formula": "Ti3O3N2", "space_group": "Cm", "property": "point defect", "of": {"defect": "interstitial H"}, "method": {"name": "r²SCAN supercell at one k-point, searched from several starting structures in PBEsol, relaxed in VASP, given its energies by single points in our DFT code, corrected for its size, and set against HSE06's band edges", "program": "VASP 6.6.1 for the supercells' structures, with our DFT code for their energies, our DFT code for the band edges and the permittivity, and pydefect 0.10.1 for the correction", "known_error": "This sort of defect wasn't checked systematically, but donors' levels deeper than 0.1 eV were 0.4 eV from measured ones on average, and anion vacancies' 0.6 eV; formation energies were 0.5 eV off for Schottky and Frenkel pairs, nearly all in halides, and a like calculation of neutral oxygen vacancies was 0.8 eV off. All those tests but the oxygen vacancies' had VASP's energies for the supercells, and not our DFT code's. The cells weren't relaxed again in our DFT code, which would usually change the energies only slightly."}, "notes": ["Charges from +1 to −1 were calculated, in a supercell of 80 atoms whose images lie 9.8 Å apart. There, at one mean-value k-point, away from Γ, VASP relaxed twelve defect structures with PBEsol, and then, with r²SCAN, the best at each charge that the defect held. A relaxation stops, often at its first step in the second functional, once it is predicted to gain under 4 meV more in the first or 8 meV in the second, and that gain is counted. One that runs out of steps may have up to 50 meV left. The size correction (after Kumagai and Oba) uses a static permittivity of 26 to 57 by axis.", "Only its likeliest places were calculated, so a lower one may have been missed. Only the nearest neighbours are listed, so longer bonds may be left out. In such a compound of Ti, HSE06's gap may be too wide as well as too narrow, and the levels' depths err with it. The edges' error also passes into the formation energies of charged states, and of those with a shallow or localised carrier.", "The remaining notes are on the crystal's structure and ground state.", "The gap in r²SCAN is typically 20 to 30% too narrow, by our tests."], "caution": "Some of these results are doubtful; see the notes after them.", "structure": {"cell": {"a": 9.812, "b": 3.777, "c": 9.899, "beta": 90.57}, "sites": [["Ti", "2a", 0, 0, 0], ["Ti", "2a", 0.0079, 0, 0.3932], ["Ti", "2a", 0.0652, 0, 0.6951], ["Ti", "2a", 0.675, 0, 0.1936], ["Ti", "2a", 0.7204, 0, 0.4966], ["Ti", "2a", 0.73, 0, 0.8882], ["O", "2a", 0.1121, 0, 0.1842], ["O", "2a", 0.5503, 0, 0.0184], ["O", "2a", 0.6155, 0, 0.6898], ["O", "2a", 0.8186, 0, 0.3256], ["O", "2a", 0.909, 0, 0.8215], ["O", "2a", 0.9099, 0, 0.559], ["N", "2a", 0.1694, 0, 0.8663], ["N", "2a", 0.1708, 0, 0.5209], ["N", "2a", 0.5591, 0, 0.3649], ["N", "2a", 0.8192, 0, 0.0599]], "relaxed_in": "r²SCAN", "starting_structure": "a calculated one from the Alexandria database"}, "values": {"host_band_gap_eV": 2.98, "stable_charges": null, "transition_levels": [{"charges": "+1/0", "above_valence_band_eV": null, "below_conduction_band_eV": null}, {"charges": "0/-1", "above_valence_band_eV": null, "below_conduction_band_eV": null}], "formation_energy_with_fermi_level_at_valence_band_top_eV": {"+1": -1.39, "0": null, "-1": 4.54}, "formation_energy_with_fermi_level_in_mid_gap_eV": 0.09, "growth_for_these_energies": {"favours_the_defect": "most", "chemical_potentials_from_elements_at_0_K_eV": {"H": -0.71}, "in_equilibrium_with": ["H₂ gas at 1000 K and 1 bar"]}, "unpaired_electrons": {"+1": 0, "0": 1, "-1": 0}}, "ground_state": {"method": "r²SCAN", "program": "our DFT code", "energy_above_hull_meV_per_atom": 36, "magnetic_order": "none"}, "notes_on_the_results": {"notes": ["Aligned by the mean electrostatic potential, HSE06's valence-band top lies 0.41 eV below r²SCAN's, and its conduction-band bottom 0.51 eV above r²SCAN's, whose gap is 2.06 eV with the supercell's settings. Unless it is said below, a deep level stays put while those edges move, so its depth changes by that edge's shift.", "The formation energies and levels are from single points in our DFT code with r²SCAN, at the same k-point, on the structures that VASP relaxed: the perfect cell's and the defect's at charges of +1 and −1, and also as the trapped electron distorts it. The elements' energies are our DFT code's too, as the chemical potentials are. The structures, the spins and the orbitals that decide which states count are VASP's. So are r²SCAN's own gap and band edges above.", "At a charge of +1, it has 1 N at 1.03 Å. At a charge of −1, it has 2 Ti at 1.89 Å and 1 O at 2.10 Å. At a charge of 0 the defect has the localised electron. 51% of its orbital is on one Ti, with 7% on another Ti nearby. The first Ti's 2 bonds to N, of 1.87 to 2.18 Å, change by between −0.01 and +0.05 Å, and its 4 bonds to O, of 1.91 to 2.07 Å, lengthen by between 0.00 and 0.05 Å.", "These further numbers aren't settled. The distortion that traps the electron costs 0.36 eV, so that its light would peak at 2.60 eV.", "At a charge of 0 the electron is loosely trapped. In our tests such ones came out up to 1.1 eV deeper than in HSE06, so that charge's energy and levels aren't settled.", "These numbers aren't settled, and are only for information. The charges that came out stable are +1, 0 and −1. With the Fermi level at the valence-band top, the formation energy came out at 1.57 eV at a charge of 0. A localised carrier's energy is from an orbital of the distorted cell without it, and moves with its band edge from r²SCAN to HSE06. Counted from the valence-band top, the runs put the level (+1/0) at 2.96 eV and the level (0/−1) at 2.97 eV.", "H₂ is taken as no richer than at 1000 K and 1 bar, and all else is at 0 K. Steam and hydrogen's other gaseous compounds are counted only as solids at 0 K, so in a crystal that hydrogen reduces easily the true formation energy is higher. With the Fermi level less than 1.39 eV above the valence-band top its energy is below zero, so it would form until it had pushed the Fermi level back.", "The remaining notes are on the crystal's structure and ground state.", "Another structure of this formula, one from the Materials Project in space group Cm too but with its atoms arranged differently, lies 26 meV per atom below the crystal."]}, "run_times": {"this_property": ["Our DFT code, r²SCAN single point (16 atoms, 48 k-points): 12 s on 4 vCPUs (AMD EPYC).", "Our DFT code, HSE06 single point with band energies (16 atoms, 60 k-points, bands at 4 k-points): 2.1 min on 16 vCPUs (AMD EPYC).", "Our DFT code, r²SCAN single point with band energies (16 atoms, 108 k-points, bands at 4 k-points): 21 s on 4 vCPUs (AMD EPYC).", "Our DFT code, r²SCAN DFPT Γ-point phonons, permittivity and Born charges with their ground state (16 atoms, 80 k-points, further k-points of its own for the field's response): 61 s on 16 vCPUs (AMD EPYC).", "pydefect, finite-size charge corrections, 19 runs: 2 to 5 s each on 4 vCPUs, summing to 46 s.", "Our DFT code, r²SCAN single point, 4 runs (1 k-point): from 28 s (80 atoms) to 46 s (81 atoms, charged cell) on 4 vCPUs (Intel Xeon), summing to 2.6 min.", "Our DFT code, r²SCAN single point with band energies (16 atoms, 108 k-points, bands at 15 k-points): 35 s on 4 vCPUs (Intel Xeon).", "Its runs, timed or not, include those on the perfect crystal, and any on an element, but not those behind its hull of competing phases."]}}